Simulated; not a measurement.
{"formula": "MgPt2Sn2", "space_group": "C2/m", "property": "optical response and colour of a metal", "method": {"name": "r²SCAN", "program": "dft", "known_error": "In our tests on 21 metals, its reflectance near 633 nm missed the measured one by 4 percentage points in the median, but by 19 to 28 in copper, TiN and AuAl₂, and in an earlier test by 38 in VN."}, "notes": ["The spectrum is that of independent particles, without local fields or spin–orbit coupling. The free electrons' damping isn't calculated, but taken as 0.1 eV. The transitions between bands are smeared by 0.1 eV, and their lifetimes, which would smooth peaks and dips, are left out.", "A reflectance is a flat surface's at normal incidence, and the colour is that of its mirror reflection in daylight. They and ε are means over polarisations. The film is free-standing and has that mean ε, and the sunlight is AM1.5G. The sphere is far smaller than the wavelength, and a value for a range is a mean over photon energy.", "The lowest plasmon is taken as the first energy at which ε₁ rises through zero with an ε₂ under 2, or under 5 if that zero is sharp. The strongest peak of energy loss can lie far higher. Over 8 eV ε₁ often grazes zero, so the plasmon can be many eV wide, and another zero could have counted. Its energy hasn't been tested against measurement."], "values": {"unscreened_plasma_energy_of_free_electrons_eV": 4.96, "least_unscreened_plasma_energy_over_polarisations_eV": 3.68, "polarisation_of_plasmon_and_onset": "in the direction in which the crystal conducts best", "lowest_plasmon_eV": 13.04, "interband_onset_eV": null, "reflectance_percent": {"450 nm": 52, "550 nm": 54, "633 nm": 53, "650 nm": 53}, "permittivity_at_633_nm": {"ε1": -1.5, "ε2": 18}, "interband_ε2": {"0.5 eV": 23, "0.75 eV": 17, "1 eV": 18, "1.25 eV": 23, "1.5 eV": 25, "2 eV": 17, "3 eV": 12, "5 eV": 6.2}, "plasmonic_quality_−ε1/ε2_at_633_nm": 0.08, "colour_CIELAB": {"L*": 78, "a*": -1, "b*": 1, "C*": 2}, "sunlight_absorbed_by_an_opaque_piece_percent": 44, "daylight_through_a_10_nm_film_percent": 27, "width_of_hyperbolic_range_eV": 0.0, "absorption_of_a_small_sphere_in_water_um2_per_um3": {"400 to 700 nm": 16, "700 to 1350 nm": 5.5}, "mean_interband_ε2_from_800_to_2500_nm": 20}, "structure": {"cell": {"a": 6.43, "b": 7.222, "c": 4.96, "beta": 107.49}, "sites": [["Mg", "2a", 0, 0, 0], ["Pt", "4h", 0, 0.1915, 0.5], ["Sn", "4i", 0.37, 0, 0.7078]], "relaxed_in": "r²SCAN", "starting_structure": "a guess, made by putting other elements into a known structure and scaling its cell"}, "ground_state": {"method": "r²SCAN", "program": "dft", "energy_above_hull_meV_per_atom": 232, "magnetic_order": "none"}, "notes_on_the_results": {"notes": ["The free electrons' plasma energy is 4.96 eV (6.2 at 37° from a, 4.6 along b and 3.7 at 19° from c). The plasmon is given for light polarised in the direction in which the crystal conducts best. With the transitions between bands, the lowest plasmon lies at 13.04 eV, where that polarisation's ε₁ rises through zero and ε₂, with the free electrons' part, is 1.3.", "Up to 8 eV, the mean ε₂ of the transitions between bands has a local peak of 25 at 1.4 eV. For light polarised in the direction in which the crystal conducts best, the ε₂ of the transitions between bands is already over 1 at 0.3 eV, the lowest energy that is looked at, so no onset is given. A clear window, in which it stays under 1 just above the plasmon, is looked for only where the plasmon lies under 5 eV.", "At 633 nm, by axis, ε is −11 + 22i nearly perpendicular to the bc plane, 1.1 + 21i along b and 5.6 + 11i at 6° from c. Depending on the polarisation, the reflectance runs from 39 to 66%, a contrast of 27 points.", "The absorption of a small sphere of it in water has no strong, clear peak between 0.5 and 5 eV, but rises to 81 μm² per μm³ by 5 eV. The sphere's plasmon needs ε₁ near −3.5 and a small ε₂.", "From 0.81 eV to 3.78 eV, ε₁ is negative for one polarisation and positive for another. But to count as hyperbolic it has to be larger in size than ε₂ in both, and no such range is 0.05 eV wide. Within that stretch it comes nearest at 1.03 eV, where ε is −18 + 29i at 41° from a and 9.1 + 15i at 23° from c.", "The remaining notes are on the crystal's structure and ground state.", "Another structure of this formula, one from Alexandria in space group Pmmn, lies 180 meV per atom below the crystal."]}, "run_times": {"this_property": ["r²SCAN single point with independent-particle optics (5 atoms, 576 k-points, 288-point k-mesh for the optics, 81 bands, k·p interpolation between the k-points): 1.9 min on 4 vCPUs (Intel Xeon)."]}}